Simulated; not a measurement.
{"formula": "Al2TeSe2", "space_group": "I4_1md", "property": "dielectric response", "method": {"name": "r²SCAN perturbation theory for the field, and r²SCAN+rVV10 finite displacements for the vibrations, at 0 K", "program": "dft", "known_error": "In our tests against measurements, in r²SCAN, electronic permittivities of main-group and closed-shell compounds were typically 4% too high (65 crystals), and static ones under 20 were 4% off (85, mostly measured at room temperature)."}, "notes": ["The indices and the reflectance, at normal incidence, hold well below the gap and above the vibrations, and the polarisability is by Clausius and Mossotti's relation. A single permittivity is a mean over directions, and the single index and the reflectance follow from the mean electronic permittivity. The principal indices are listed lowest first, and the birefringence is their spread.", "Tensors have x along a and y in the plane of a and b, and a Born tensor is that of the atom at its site's listed position, with a row for each direction of the field.", "The listed frequencies are harmonic, at Γ and transverse, with each degenerate set given once. Stability away from Γ wasn't calculated.", "The static permittivity is for a cell that keeps its shape, so it leaves out any part from a piezoelectric strain.", "The values leave out spin–orbit coupling.", "The remaining notes are on the crystal's structure and ground state.", "The gap in r²SCAN+rVV10 is typically 20 to 30% too narrow, by our tests.", "With spin–orbit coupling a gap in r²SCAN+rVV10 is usually too narrow, so it needn't be nearer the real one than the gap without."], "structure": {"cell": {"a": 7.27, "c": 10.669}, "sites": [["Al", "8b", 0, 0.2213, 0], ["Te", "4a", 0, 0, 0.6017], ["Se", "8b", 0, 0.25, 0.2249]], "relaxed_in": "r²SCAN+rVV10", "starting_structure": "a calculated one, made by putting other elements into a structure from the Materials Project or the Crystallography Open Database and relaxing it with the learned potential PET-OMat"}, "values": {"static_permittivity": 7.66, "electronic_permittivity": 5.48, "ionic_permittivity": 2.18, "refractive_index": 2.34, "principal_refractive_indices": [2.299, 2.361, 2.361], "birefringence": 0.062, "reflectance_below_the_gap": 0.161, "electronic_polarisability_Å3_per_formula_unit": 20.2, "static_permittivity_tensor": [[8.07, 0, 0], [0, 8.07, 0], [0, 0, 6.84]], "electronic_permittivity_tensor": [[5.58, 0, 0], [0, 5.58, 0], [0, 0, 5.29]], "born_charges_e": [{"site": "Al", "mean": 2.31, "tensor": [[1.6, 0, 0], [0, 3.2, 0.13], [0, 0.6, 2.11]]}, {"site": "Te", "mean": -1.36, "tensor": [[-2.33, 0, 0], [0, -0.72, 0], [0, 0, -1.03]]}, {"site": "Se", "mean": -1.63, "tensor": [[-1.85, 0, 0], [0, -1.43, -0.47], [0, -0.5, -1.59]]}], "infrared_active_frequencies_cm-1": [52, 75, 93, 119, 175, 177, 294, 315, 334, 380, 435], "permittivity_that_each_adds": [0.2, 0.06, 0.01, 0.05, 0.01, 0.01, 1.13, 0.4, 0.07, 0.18, 0.05], "other_optical_frequencies_cm-1": [65, 76, 117, 158, 213, 272, 274, 382, 387], "highest_polar_longitudinal_frequency_cm-1": 443}, "ground_state": {"method": "r²SCAN+rVV10", "program": "dft", "energy_above_hull_meV_per_atom": 0, "magnetic_order": "none"}, "notes_on_the_results": {"notes": ["Of the 2.18 that the ions add to the mean permittivity, 1.13 comes from the vibration at 294 cm⁻¹ (kinetic energy 77% Al and 22% Se), 0.40 from that at 315 cm⁻¹ (75% Al and 25% Se) and 0.20 from that at 52 cm⁻¹ (84% Te and 13% Se). The polar vibrations' mean frequency, weighted by what each adds and taken over inverse squares, is 140 cm⁻¹.", "The lowest optical vibration's kinetic energy is 84% Te and 13% Se, and the highest one's 91% Al."]}, "run_times": {"this_property": ["r²SCAN+rVV10 finite-difference Γ-point phonons with their ground state (10 atoms, 75 k-points): 52 s on 16 vCPUs (Intel Xeon).", "r²SCAN DFPT permittivity and Born charges with their ground state (10 atoms, 75 k-points, further k-points of its own for the field's response): 16 s on 16 vCPUs (AMD EPYC).", "Together these used 18 vCPU-minutes."]}}